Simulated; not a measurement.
{"formula": "SrZn(SeO3)2", "space_group": "P2_1/c", "property": "relaxed structure and formation energy", "method": {"name": "r²SCAN", "program": "dft", "known_error": "On oxides and halides in our tests, it missed measured formation enthalpies by 0.07 eV per atom and volumes by 1% on average. Its competing phases and elements may have used any of our builds. Put on one zero, their energies agreed within 0.13 meV per atom in nine of ten, but about one magnetic run in fifty ended in another state."}, "notes": ["The hull is built from a list of measured and predicted phases of these elements, in the same method. Most of those were relaxed by a learned potential and then loosely by DFT, which in a few left the potential's cell as it was.", "A label such as Se1 counts that element's sites, in the structure's order.", "Our list of phases has no other structure of this formula, so none was compared.", "The gap in r²SCAN is typically 20 to 30% too narrow, by our tests."], "structure": {"cell": {"a": 4.511, "b": 14.936, "c": 10.025, "beta": 111.47}, "sites": [["Sr", "4e", 0.215, 0.1172, 0.4562], ["Zn", "4e", 0.0065, 0.1495, 0.7716], ["Se", "4e", 0.1295, 0.6949, 0.4394], ["Se", "4e", 0.4718, 0.504, 0.7221], ["O", "4e", 0.0828, 0.2113, 0.9506], ["O", "4e", 0.1006, 0.5186, 0.727], ["O", "4e", 0.1589, 0.1839, 0.2211], ["O", "4e", 0.2246, 0.6938, 0.9263], ["O", "4e", 0.3326, 0.5363, 0.1099], ["O", "4e", 0.4192, 0.115, 0.752]], "relaxed_in": "r²SCAN", "before_relaxation": {"source": "a measured one from the Crystallography Open Database", "space_group": "P2_1/c", "cell": {"a": 4.484, "b": 14.758, "c": 10.059, "beta": 111.08}, "sites": [["Sr", "4e", 0.2107, 0.1166, 0.4594], ["Zn", "4e", 0.0104, 0.153, 0.7777], ["Se", "4e", 0.1392, 0.6963, 0.4344], ["Se", "4e", 0.4668, 0.5046, 0.7182], ["O", "4e", 0.0959, 0.2061, 0.9664], ["O", "4e", 0.0958, 0.5183, 0.7226], ["O", "4e", 0.1288, 0.191, 0.2315], ["O", "4e", 0.2337, 0.6911, 0.9305], ["O", "4e", 0.34, 0.5344, 0.1145], ["O", "4e", 0.4281, 0.1168, 0.7598]]}}, "values": {"formation_energy_eV_per_atom": -1.63, "energy_above_hull_meV_per_atom": 0, "cohesive_energy_eV_per_atom": 4.17, "band_gap_eV": 4.88, "gap_is_direct": false, "least_direct_gap_eV": 4.9, "density_g_per_cm3": 4.3, "volume_Å3_per_atom": 15.71, "magnetic_order": "none", "dimensions_of_bonding": 3, "is_polar": false, "nearest_neighbours_Å": {"Se–O": 1.67, "Zn–O": 1.93, "Sr–O": 2.48}, "neighbours": {"Sr": "9 O at 2.48 to 2.97 Å", "Zn": "6 O (4 at 1.93 to 2.02 and 2 at 2.63 to 2.68 Å)", "Se1 and Se2": "3 O at 1.67 to 1.73 Å [SeO₃ trigonal pyramid]", "O1": "1 Se at 1.72 Å, 1 Zn at 1.93 Å (Se–O–Zn 125°) and 1 Sr at 2.63 Å", "O2": "1 Se at 1.71 Å, 1 Zn at 2.02 Å (Se–O–Zn 111°) and 1 Sr at 2.97 Å", "O3": "1 Se at 1.67 Å, 1 Sr at 2.48 Å and 1 Zn at 2.68 Å", "O4": "1 Se at 1.73 Å, 1 Zn at 1.99 Å (Se–O–Zn 110°) and 2 Sr at 2.63 and 2.89 Å", "O5": "1 Se at 1.70 Å and 3 Sr (1 at 2.61, 1 at 2.66 and 1 at 2.70 Å)", "O6": "1 Se at 1.72 Å, 2 Zn at 2.01 and 2.63 Å and 1 Sr at 2.76 Å"}, "shortest_distances_of_other_pairs_Å": {"Sr–Zn": 3.65}, "lowest_mixture_of_other_formulas": [{"formula": "Sr2Zn(SeO3)3", "space_group": "P-1", "share_of_atoms": 0.75, "formation_energy_eV_per_atom": -1.771, "structure_is_by_analogy": true}, {"formula": "ZnSeO3", "space_group": "Pbca", "share_of_atoms": 0.25, "formation_energy_eV_per_atom": -1.193, "structure_is_from": "the Materials Project"}], "energy_above_that_mixture_meV_per_atom": -3}, "measured": ["Measured at an unlisted temperature: a = 4.484 Å, b = 14.758 Å, c = 10.059 Å and β = 111.08° (Johnston and Harrison, Inorganic Chemistry, 2001; COD 4320636). The relaxed volume is 1.2% larger. In the measured cell, the relaxed fractional coordinates put every atom within 0.23 Å of its measured place.", "Measured on SrZn(SeO3)2 (phase not stated): density 4.35 g/cm³ (monoclinic, calculated from X-ray cell).", "Measured on SrZn(SeO3)2 (monoclinic): density 4.35 g/cm³ (calculated from X-ray cell).", "Measured: volume 15.53 Å³/atom (293 K, diffraction)."], "notes_on_the_results": {"notes": ["DFT reaches this structure both by itself and after a learned potential has taken the relaxation's first steps. No distortion of lower symmetry was looked for, except any that an order of spins or orbitals brings, so the crystal may be unstable against one.", "Through its 9 O, Sr shares edges with 4 Sr, 3 Zn and 3 Se, and corners with 1 Zn and 3 Se. Through its 6 O, Zn shares edges with 3 Sr and 2 Se, and corners with 1 Sr, 2 Zn (Zn–O–Zn 152°) and 2 Se. Through its 3 O, Se1 shares edges with 1 Sr and 1 Zn, and corners with 2 Sr and 1 Zn. Through its 3 O, Se2 shares edges with 2 Sr and 1 Zn, and corners with 1 Sr and 1 Zn.", "The formation energy is relative to fcc Sr (ferromagnetic in r²SCAN, unlike the real metal; the moments lower that metal by about 8 meV per Sr atom), hcp Zn, trigonal Se and O₂ molecules.", "The relaxed crystal is itself among the listed phases, one from the Materials Project, and the Materials Project or the COD lists a sample in its space group.", "No moments survive from a start with parallel spins.", "The band gap is indirect, from Γ to a point near k = (0.14, 0, 0.36). The least direct gap lies at a point near k = (0.32, 0.14, 0.13). Here k is in the reciprocal axes of the conventional cell."]}, "run_times": {"relaxation_and_ground_state": ["The learned potential PET-MAD, first guess at the structure, which DFT may not use (40 atoms): 17 s on 4 vCPUs (AMD EPYC).", "r²SCAN single point, 3 runs (40 atoms): from 15 s (16 k-points, spin-polarised) to 26 s (64 k-points) on 16 vCPUs (AMD EPYC), summing to 56 s.", "r²SCAN relaxation, 2 runs (40 atoms): 14 s (16 k-points, 6 steps) and 24 s (12 k-points, 7 steps) on 16 vCPUs (AMD EPYC).", "r²SCAN single point with band energies, 3 runs (40 atoms, 16 k-points): from 19 s (bands at 30 k-points) to 44 s (bands at 58 k-points) on 16 vCPUs (AMD EPYC), summing to 91 s.", "Together these used 50 vCPU-minutes."]}}